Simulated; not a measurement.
{"formula": "CrFe3P4", "space_group": "Pm", "property": "orbital make-up of the electronic states", "method": {"name": "r²SCAN, with Löwdin's projections of the states", "program": "our DFT code", "known_error": "In our tests on 61 crystals, our DFT code and VASP agreed within 0.05 eV on a centre and 1 point on a share nine times in ten, but another choice of orbitals often changes a share by 10 to 60% of itself, and typically moves a centre by 0.1 eV, or by 0.3 for an early metal's d and 0.7 for a metal's p."}, "notes": ["Our DFT code projects the states on free atoms' orbitals, made orthogonal by Löwdin's method, and our own script averages over energy, so counts and shares are approximate.", "A shell's centre is the mean energy of the middle 80% of its filled states, over all its element's atoms, and its marks are the means around their 10% and 90% points. Its count includes its share of the bonds, so a formally empty shell has one too.", "Energies are from the Fermi level, and states are counted down to −12 eV, or −17 for Cr 3d and P 3p. A shell may have gaps between its marks, so its centre is a mean and needn't be a level. Weight in a distant band can pull a mark far out, and the centre too.", "Densities of states are of both spins, and are converged to about 5%, except beside narrow peaks and in dips. Those at the Fermi level are averaged over about 0.1 eV, so beside a steep edge they take in its tail.", "The rest of the states lies in shells that aren't named, such as most elements' outer s, or in no orbital, as between the atoms. Most metals' empty p shells aren't projected on, so their neighbours' counts and shares take in part of that weight.", "The remaining notes are on the crystal's structure and ground state.", "r²SCAN puts the magnetic metals Cr, Fe and Co too low in energy beside many of their compounds, so one that has been made can seem unstable, most of all where that element is among its competing phases.", "r²SCAN can give a metal moments that are too large, or that the real one lacks, and can choose the wrong order."], "values": {"filled_shells": {"Cr 3d": {"electrons_per_atom": 5.4, "centre_eV": -2.69, "lower_mark_eV": -6.9, "upper_mark_eV": -0.8}, "Fe 3d": {"electrons_per_atom": 7.0, "centre_eV": -2.64, "lower_mark_eV": -5.4, "upper_mark_eV": -0.8}, "P 3p": {"electrons_per_atom": 3.5, "centre_eV": -5.18, "lower_mark_eV": -8.7, "upper_mark_eV": -2.5}}, "states_at_the_fermi_level_per_eV_per_atom": 0.38, "mean_states_per_eV_per_atom_in_ranges_from_the_fermi_level": {"−1.5 to 0 eV": 0.67, "−0.3 to 0 eV": 0.3, "0 to 0.3 eV": 0.46, "0 to 1.5 eV": 0.62}, "shares_at_the_fermi_level_percent": {"Fe 3d": 59, "Cr 3d": 25, "P 3p": 10, "the rest": 6}, "states_at_the_fermi_level_per_eV_per_atom_of_its_element": {"Cr 3d": 0.76, "Fe 3d": 0.61, "P 3p": 0.078}}, "structure": {"cell": {"a": 5.187, "b": 3.095, "c": 5.824, "beta": 89.72}, "sites": [["Cr", "1a", 0, 0, 0], ["Fe", "1a", 0.499, 0, 0.9095], ["Fe", "1b", 0.4934, 0.5, 0.5025], ["Fe", "1b", 0.9948, 0.5, 0.3962], ["P", "1a", 0.1879, 0, 0.631], ["P", "1a", 0.6868, 0, 0.2771], ["P", "1b", 0.3122, 0.5, 0.138], ["P", "1b", 0.8054, 0.5, 0.7632]], "relaxed_in": "r²SCAN", "starting_structure": "a calculated one from the Open Quantum Materials Database"}, "ground_state": {"method": "r²SCAN", "program": "our DFT code", "energy_above_hull_meV_per_atom": 41, "magnetic_order": "antiferromagnetic"}, "notes_on_the_results": {"notes": ["Within 1.5 eV of the Fermi level the density of states, per eV and atom and averaged over about 0.1 eV, is highest (1.12) at the lower end of that range. Within 1.5 eV of the Fermi level it is lowest (0.29) at −0.15 eV."]}, "run_times": {"this_property": ["Our DFT code, r²SCAN single point with density of states (16 atoms, 231 k-points, 1,638-point k-mesh for the density of states, spin-polarised): 2.2 min on 16 vCPUs (AMD EPYC)."]}}